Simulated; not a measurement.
{"material": "amorphous SiO₂/largely crystalline HfO₂ with an oxide layer of 75% Eu and 25% La", "family": "dipole layers between amorphous silica and largely crystalline hafnia", "design": {"dopant": "Eu", "codopant": "La", "share": 25}, "added_cations_1e14_per_cm2": {"Eu": 5.44, "La": 1.81}, "method": "Learned potentials made this structure. NEP89 quenched the two films, and PET-MAD relaxed them, and then, with every mass set to 25 u, melted the middle of the stack at 5000 K, held it at 3200 K for 4.5 ps, cooled it to 1400 K in 9 ps and then to 100 K, and relaxed it. r²SCAN in VASP at 420 eV (PAW, Γ point, dipole correction) then relaxed it for up to 12 steps, towards 0.12 eV/Å. Atoms tagged 0 stayed where the potentials put them, and those tagged 2 moved as one body. A threshold shift is the vacuum step of a blank, which is the same stack with a layer of HfO₂, less this stack's. The learned potential is poor for open 4f shells, so it melted Y in place of Eu, and only the DFT relaxation tells the two apart. There Eu is trivalent, with its 4f electrons held in the core, so their levels are left out of the gap. Our DFT code has no PAW file of Eu, Gd or Yb with 4f in the core, so VASP calculated these cells. The undoped ones are our DFT code's.", "check_against_measurements": "This method missed its check: for six elements, differences between mean shifts were 0.32 V off, where 0.25 was allowed and predicting no change gives 0.44. That supports a large change's direction, and not its size. The other quantities are unchecked. No measured shift was compared for Eu.", "limits": "There is no silicon channel, gate metal or fixed charge, and the layer was put at the interface by hand. The potentials have no explicit long-range electrostatics. PET-MAD's energies favour large dipoles more than r²SCAN's do, so it probably exaggerates differences between layers. The slab's free faces can set its gap. The melt's height is fixed by an assumed volume for each oxide, which the added thickness mostly repeats.", "note": "This is one small glass. Its step scatters from glass to glass by 0.6 to 1.2 V, depending on the layer, so only the mean of many is a prediction. A state's shares are of its weight inside VASP's PAW spheres, and another division would give other shares.", "zero_of_the_shifts": "The blank only adds HfO₂ to HfO₂, which should shift nothing, yet its vacuum step lies 0.26 ± 0.05 V from that of the stack with no layer, for an unknown cause. So the zero of these shifts is unsure by about that much, and those from the blank were mostly more negative than the measured ones.", "threshold_shift_of_all_cells_V": {"mean": -0.453, "standard_error": 0.068, "cells": 128, "mean_from_the_stack_with_no_layer": -0.188}, "r2SCAN": {"vacuum_step_hafnia_less_silica_eV": -0.839, "slab_gap_eV": 4.123, "highest_filled_state_shares": {"O": 0.87, "Si": 0.0, "Hf": 0.03, "Eu": 0.1, "La": 0.0}, "lowest_empty_state_shares": {"O": 0.14, "Si": 0.0, "Hf": 0.84, "Eu": 0.0, "La": 0.01}, "threshold_shift_V": -0.129, "largest_force_left_eV_per_angstrom": 0.049, "dopants": {"Eu": {"effective_coordination_number": 5.62, "oxygen_bond_angstrom": 2.337, "share_of_its_oxygens_on_Si": 0.42, "share_of_its_oxygens_on_Hf": 0.58}, "La": {"effective_coordination_number": 5.92, "oxygen_bond_angstrom": 2.477, "share_of_its_oxygens_on_Si": 0.31, "share_of_its_oxygens_on_Hf": 0.69}}, "Si_O_Si_bridges": 43, "oxygens_on_one_Si": 10, "O_O_bonds": 0}, "structure_from_the_learned_potentials": {"cell_angstrom": [10.5, 10.5, 30.0], "elements": "O O O Si O O Si O O Si Si Si O O Si Si O Si O Si O Si Si Si O O Si O Si O O O Si Si O O Si O O Si O O Si O O O O O O O O O O Si O Si Si O O Si O O O O O O O O Si O O O O Hf Hf O O O O O O O O Hf Hf O O Hf O O O Hf O O O O Hf Hf O O O O Hf O Hf O O O Hf O Hf Hf O O O O O Hf Hf Hf O O O Hf Hf O O Hf O Hf O O O Hf O Hf O O O O Hf O Hf O Eu Eu Eu O O La O O O O O La O O O Eu O Eu Eu O", "tags": "01101111001111000100001000001101110101111011110100001100111001111000101021211221222121121211111111222211122221221211122112212211122222112112221111111111111111111111", "positions_angstrom": [[9.99, 1.163, 5.686], [6.155, 9.883, 13.864], [4.497, 1.344, 13.804], [6.334, 0.602, 7.475], [10.04, 8.417, 9.677], [7.915, 7.08, 12.926], [9.532, 7.111, 12.686], [0.517, 0.029, 10.746], [8.33, 4.993, 8.178], [7.31, 4.896, 9.442], [1.036, 3.0, 9.138], [4.223, 9.115, 9.916], [8.444, 10.407, 10.856], [0.244, 3.946, 10.19], [10.016, 8.405, 8.066], [2.273, 7.023, 7.296], [2.165, 5.665, 6.398], [6.861, 7.074, 11.68], [5.89, 4.426, 8.762], [10.462, 2.546, 6.475], [2.137, 4.033, 8.467], [7.879, 7.685, 6.252], [4.788, 5.197, 12.197], [8.198, 4.75, 6.561], [9.816, 9.944, 7.565], [5.176, 10.099, 6.923], [4.969, 8.501, 7.145], [7.59, 0.715, 6.457], [7.331, 3.325, 12.093], [7.125, 6.133, 10.408], [8.616, 7.689, 7.69], [3.697, 4.838, 13.285], [0.505, 4.932, 11.437], [9.812, 9.504, 10.875], [2.608, 6.528, 8.821], [7.731, 3.646, 10.501], [9.007, 10.452, 6.24], [0.918, 4.203, 12.809], [4.133, 5.374, 10.706], [6.943, 9.969, 10.366], [2.672, 0.51, 12.101], [3.49, 7.952, 6.701], [7.178, 2.692, 16.219], [7.002, 8.454, 10.9], [6.889, 1.743, 12.484], [5.893, 4.071, 12.214], [8.546, 9.016, 5.489], [9.764, 5.974, 11.556], [6.987, 0.029, 8.84], [0.841, 7.789, 7.345], [8.214, 6.169, 5.718], [1.482, 3.083, 6.114], [5.481, 6.699, 12.443], [6.096, 1.051, 13.776], [6.249, 7.796, 6.407], [5.566, 3.624, 7.363], [3.015, 6.474, 10.367], [6.862, 4.204, 15.759], [1.946, 1.956, 9.956], [2.477, 4.132, 6.882], [10.492, 2.224, 8.057], [8.369, 3.889, 13.172], [5.287, 10.112, 10.71], [2.952, 10.066, 9.569], [3.586, 7.951, 10.87], [5.664, 2.043, 7.675], [4.088, 3.887, 6.735], [4.992, 8.235, 8.734], [2.055, 0.487, 10.625], [6.736, 4.058, 6.314], [1.724, 6.061, 11.254], [9.41, 3.754, 6.131], [3.624, 0.455, 22.498], [9.038, 0.634, 20.392], [2.212, 5.712, 22.983], [7.33, 7.372, 18.475], [2.351, 5.578, 20.819], [8.833, 2.213, 24.462], [8.835, 9.209, 24.463], [7.717, 4.666, 18.482], [1.097, 0.462, 22.697], [6.348, 3.963, 22.698], [0.775, 9.213, 24.509], [6.695, 7.611, 20.277], [10.128, 0.461, 24.09], [0.644, 9.962, 17.143], [10.279, 7.706, 18.701], [2.213, 9.212, 22.983], [10.416, 5.259, 16.887], [8.834, 5.713, 24.465], [9.918, 8.627, 12.246], [8.317, 4.012, 20.255], [9.942, 2.575, 20.264], [2.095, 4.218, 15.408], [5.075, 6.155, 19.969], [2.76, 7.687, 18.481], [9.151, 6.241, 18.073], [6.347, 0.727, 18.662], [8.876, 7.456, 22.505], [3.583, 9.21, 24.456], [8.876, 0.457, 22.506], [0.774, 2.213, 24.51], [1.119, 9.103, 18.858], [5.002, 8.762, 20.073], [3.95, 8.911, 17.126], [6.349, 0.464, 22.697], [3.623, 3.959, 22.499], [1.095, 3.962, 22.695], [4.876, 7.462, 24.084], [7.483, 5.748, 20.938], [7.464, 9.213, 22.99], [2.211, 2.213, 22.982], [2.378, 9.112, 20.835], [6.022, 2.212, 24.511], [7.654, 9.384, 20.795], [9.972, 5.154, 19.794], [8.328, 0.529, 18.498], [4.876, 0.461, 24.083], [10.128, 3.961, 24.089], [2.07, 5.244, 17.033], [2.322, 2.246, 20.812], [1.098, 7.461, 22.696], [6.349, 7.463, 22.699], [0.942, 3.93, 20.321], [4.876, 3.962, 24.083], [6.023, 5.711, 24.511], [9.027, 9.737, 15.472], [3.523, 7.37, 20.337], [4.057, 4.961, 17.642], [7.463, 2.213, 22.989], [3.581, 2.21, 24.453], [3.583, 5.713, 24.454], [0.776, 5.711, 24.509], [10.128, 7.461, 24.088], [2.002, 6.982, 15.973], [9.874, 0.776, 16.272], [3.625, 7.458, 22.498], [4.873, 1.48, 19.84], [3.0, 10.297, 18.5], [8.873, 3.96, 22.506], [7.464, 5.713, 22.991], [6.023, 9.214, 24.51], [3.245, 0.484, 20.341], [0.71, 1.07, 14.91], [2.028, 6.032, 13.902], [8.975, 4.84, 15.064], [3.872, 9.588, 13.361], [3.156, 9.647, 15.52], [2.251, 8.178, 13.481], [2.358, 2.464, 13.855], [7.48, 2.164, 20.751], [0.305, 10.464, 19.999], [8.822, 2.59, 16.296], [1.906, 3.906, 18.66], [5.747, 9.947, 17.297], [4.167, 3.945, 19.752], [6.803, 1.539, 15.149], [10.265, 6.719, 14.066], [8.097, 6.61, 16.175], [6.074, 5.749, 17.202], [5.23, 7.585, 16.285], [1.011, 8.813, 15.128], [7.112, 8.704, 15.711], [6.347, 2.351, 17.586]]}, "structure_after_r2SCAN": {"cell_angstrom": [10.5, 10.5, 30.0], "elements": "O O O Si O O Si O O Si Si Si O O Si Si O Si O Si O Si Si Si O O Si O Si O O O Si Si O O Si O O Si O O Si O O O O O O O O O O Si O Si Si O O Si O O O O O O O O Si O O O O Hf Hf O O O O O O O O Hf Hf O O Hf O O O Hf O O O O Hf Hf O O O O Hf O Hf O O O Hf O Hf Hf O O O O O Hf Hf Hf O O O Hf Hf O O Hf O Hf O O O Hf O Hf O O O O Hf O Hf O Eu Eu Eu O O La O O O O O La O O O Eu O Eu Eu O", "tags": "01101111001111000100001000001101110101111011110100001100111001111000101021211221222121121211111111222211122221221211122112212211122222112112221111111111111111111111", "positions_angstrom": [[9.99, 1.163, 5.686], [6.355, 10.004, 13.841], [4.68, 1.47, 13.752], [6.334, 0.602, 7.475], [10.068, 8.463, 9.672], [7.973, 7.067, 12.888], [9.58, 7.179, 12.617], [0.57, 0.076, 10.773], [8.33, 4.993, 8.178], [7.31, 4.896, 9.442], [1.038, 3.001, 9.133], [4.246, 9.109, 9.926], [8.472, 10.454, 10.81], [0.264, 3.933, 10.204], [10.016, 8.405, 8.066], [2.273, 7.023, 7.296], [2.165, 5.665, 6.398], [6.901, 7.082, 11.666], [5.89, 4.426, 8.762], [10.462, 2.546, 6.475], [2.137, 4.033, 8.467], [7.879, 7.685, 6.252], [4.874, 5.182, 12.137], [8.198, 4.75, 6.561], [9.816, 9.944, 7.565], [5.176, 10.099, 6.923], [4.969, 8.501, 7.145], [7.59, 0.715, 6.457], [7.451, 3.347, 12.022], [7.143, 6.145, 10.387], [8.616, 7.689, 7.69], [3.777, 4.782, 13.2], [0.522, 4.954, 11.427], [9.846, 9.573, 10.85], [2.608, 6.528, 8.821], [7.793, 3.64, 10.424], [9.007, 10.452, 6.24], [0.915, 4.28, 12.826], [4.204, 5.367, 10.652], [6.97, 9.983, 10.368], [2.766, 0.631, 12.066], [3.49, 7.952, 6.701], [7.289, 2.9, 16.142], [7.049, 8.47, 10.899], [7.029, 1.778, 12.411], [6.021, 4.109, 12.157], [8.546, 9.016, 5.489], [9.829, 6.058, 11.47], [6.987, 0.029, 8.84], [0.841, 7.789, 7.345], [8.214, 6.169, 5.718], [1.482, 3.083, 6.114], [5.516, 6.703, 12.42], [6.268, 1.153, 13.744], [6.249, 7.796, 6.407], [5.566, 3.624, 7.363], [3.067, 6.46, 10.344], [6.937, 4.378, 15.604], [1.994, 1.955, 9.881], [2.477, 4.132, 6.882], [10.492, 2.224, 8.057], [8.522, 3.921, 13.044], [5.314, 10.1, 10.73], [2.976, 10.058, 9.585], [3.631, 7.927, 10.857], [5.664, 2.043, 7.675], [4.088, 3.887, 6.735], [4.992, 8.235, 8.734], [2.107, 0.527, 10.617], [6.736, 4.058, 6.314], [1.787, 6.036, 11.229], [9.41, 3.754, 6.131], [3.79, 0.843, 22.259], [9.258, 1.029, 20.171], [2.377, 6.1, 22.744], [7.516, 7.777, 18.249], [2.505, 5.975, 20.603], [8.998, 2.601, 24.223], [9.0, 9.597, 24.224], [7.864, 4.992, 18.302], [1.262, 0.85, 22.458], [6.513, 4.351, 22.459], [0.94, 9.601, 24.27], [6.852, 7.972, 20.041], [10.294, 0.849, 23.851], [0.791, 10.316, 17.025], [10.461, 8.025, 18.403], [2.378, 9.6, 22.744], [10.541, 5.45, 16.799], [8.999, 6.101, 24.226], [9.918, 8.708, 12.219], [8.464, 4.373, 20.056], [10.09, 2.941, 20.077], [2.188, 4.354, 15.338], [5.248, 6.518, 19.705], [2.92, 8.062, 18.298], [9.302, 6.545, 17.872], [6.527, 0.992, 18.664], [9.041, 7.844, 22.266], [3.748, 9.598, 24.217], [9.042, 0.845, 22.267], [0.939, 2.601, 24.271], [1.274, 9.427, 18.681], [5.171, 9.112, 19.807], [4.127, 9.284, 17.037], [6.514, 0.852, 22.458], [3.788, 4.347, 22.26], [1.26, 4.35, 22.456], [5.041, 7.85, 23.845], [7.638, 6.129, 20.711], [7.63, 9.601, 22.751], [2.376, 2.601, 22.743], [2.551, 9.459, 20.623], [6.187, 2.6, 24.272], [7.758, 9.798, 20.542], [10.1, 5.52, 19.631], [8.524, 0.845, 18.31], [5.041, 0.849, 23.844], [10.294, 4.349, 23.85], [2.156, 5.443, 16.894], [2.451, 2.641, 20.625], [1.263, 7.849, 22.457], [6.514, 7.851, 22.46], [1.065, 4.318, 20.17], [5.041, 4.35, 23.844], [6.188, 6.1, 24.272], [9.257, 9.949, 15.351], [3.702, 7.722, 20.12], [4.135, 5.19, 17.483], [7.628, 2.601, 22.75], [3.746, 2.598, 24.214], [3.748, 6.101, 24.215], [0.941, 6.099, 24.27], [10.293, 7.849, 23.85], [2.061, 7.146, 15.849], [9.984, 1.04, 16.152], [3.79, 7.846, 22.259], [4.967, 1.801, 19.682], [3.11, 10.666, 18.312], [9.038, 4.348, 22.267], [7.629, 6.101, 22.752], [6.188, 9.602, 24.272], [3.308, 0.862, 20.135], [0.803, 1.334, 14.792], [2.141, 6.167, 13.785], [9.141, 4.952, 14.936], [4.048, 9.693, 13.288], [3.265, 9.875, 15.415], [2.339, 8.339, 13.349], [2.517, 2.586, 13.821], [7.624, 2.508, 20.516], [0.51, 10.819, 19.829], [8.94, 2.852, 16.203], [2.031, 4.193, 18.544], [5.913, 10.283, 17.25], [4.3, 4.249, 19.583], [6.978, 1.686, 15.105], [10.367, 6.833, 13.97], [8.27, 6.819, 16.031], [6.159, 5.992, 17.034], [5.314, 7.894, 16.193], [1.066, 9.025, 15.002], [7.311, 8.964, 15.783], [6.493, 2.589, 17.53]]}, "run_times": ["melt and quench of 2 cells with the learned potential PET-MAD, 64 runs (164 atoms): 1,841 to 7,386 s each on 4 vCPUs (AMD EPYC, Intel Xeon).", "r²SCAN relaxation in VASP, 128 runs (164 atoms): 1,684 to 7,032 s each on 16 vCPUs (AMD EPYC, Intel Xeon).", "HSE06 single point in VASP, 4 runs (164 atoms): 1,469 to 5,395 s each on 16 vCPUs (AMD EPYC, Intel Xeon)."]}